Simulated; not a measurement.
{"formula": "Ca4Al6WO16", "space_group": "I-4", "property": "dielectric response", "method": {"name": "r²SCAN perturbation theory, at 0 K", "program": "dft"}, "notes": ["The indices and the reflectance, at normal incidence, hold well below the gap and above the vibrations, and the polarisability is by Clausius and Mossotti's relation. A single permittivity is a mean over directions, and the single index and the reflectance follow from the mean electronic permittivity. The principal indices are listed lowest first, and the birefringence is their spread.", "Tensors have x along a and y in the plane of a and b, and a Born tensor is that of the atom at its site's listed position, with a row for each direction of the field. An element's sites are numbered in the structure's order.", "The listed frequencies are harmonic, at Γ and transverse, with each degenerate set given once. Stability away from Γ wasn't calculated.", "The values leave out spin–orbit coupling.", "The remaining notes are on the crystal's structure and ground state.", "In a wide-gap oxide of Ti, V, Nb, Ta, Mo or W, the gap in r²SCAN is typically 0 to 15% below the measured edge of absorption, by our tests."], "caution": "Some of these results are doubtful; see the notes after them.", "structure": {"cell": {"a": 9.249, "c": 9.456}, "sites": [["Ca", "8g", 0.2137, 0.2494, 0.0164], ["Al", "2a", 0, 0, 0], ["Al", "2b", 0, 0, 0.5], ["Al", "8g", 0.0158, 0.2476, 0.7437], ["W", "2c", 0, 0.5, 0.25], ["O", "8g", 0.0153, 0.8434, 0.9024], ["O", "8g", 0.0209, 0.3448, 0.1412], ["O", "8g", 0.0688, 0.1496, 0.5942], ["O", "8g", 0.1484, 0.667, 0.7081]], "relaxed_in": "r²SCAN", "starting_structure": "a calculated one from the Alexandria database"}, "values": {"static_permittivity": null, "electronic_permittivity": 2.63, "ionic_permittivity": null, "refractive_index": 1.62, "principal_refractive_indices": [1.621, 1.621, 1.623], "birefringence": 0.002, "reflectance_below_the_gap": 0.056, "electronic_polarisability_Å3_per_formula_unit": 34.0, "static_permittivity_tensor": null, "electronic_permittivity_tensor": [[2.63, 0, 0], [0, 2.63, 0], [0, 0, 2.63]], "born_charges_e": [{"site": "Ca", "mean": 2.41, "tensor": [[2.46, 0.06, 0.11], [-0.03, 2.34, -0.02], [0, -0.02, 2.42]]}, {"site": "Al1", "mean": 2.59, "tensor": [[2.7, -0.04, 0], [0.04, 2.7, 0], [0, 0, 2.36]]}, {"site": "Al2", "mean": 2.5, "tensor": [[2.6, 0.01, 0], [-0.01, 2.6, 0], [0, 0, 2.31]]}, {"site": "Al3", "mean": 2.48, "tensor": [[2.58, -0.01, -0.03], [-0.02, 2.25, 0.07], [0.03, 0.04, 2.59]]}, {"site": "W", "mean": 3.47, "tensor": [[3.45, -0.1, 0], [0.1, 3.45, 0], [0, 0, 3.52]]}, {"site": "O1", "mean": -1.89, "tensor": [[-1.85, -0.01, -0.08], [-0.06, -1.87, -0.41], [-0.02, -0.42, -1.96]]}, {"site": "O2", "mean": -1.51, "tensor": [[-0.98, 0.32, 0.28], [0.35, -2.04, -1.12], [0.31, -1.1, -1.51]]}, {"site": "O3", "mean": -1.81, "tensor": [[-1.76, -0.2, 0.12], [-0.17, -1.84, -0.5], [0.08, -0.51, -1.82]]}, {"site": "O4", "mean": -1.81, "tensor": [[-1.93, 0.47, 0.05], [0.49, -1.74, 0.08], [0.15, 0.07, -1.76]]}], "infrared_active_frequencies_cm-1": [30, 64, 85, 99, 110, 153, 159, 177, 184, 205, 211, 230, 244, 273, 283, 303, 306, 342, 343, 361, 387, 388, 393, 407, 413, 458, 505, 517, 623, 631, 675, 679, 811, 846, 856, 863, 863, 888, 936, 961], "permittivity_that_each_adds": null, "other_optical_frequencies_cm-1": [91, 122, 172, 176, 211, 227, 283, 304, 331, 386, 439, 452, 493, 528, 879, 899, 960, 969], "highest_polar_longitudinal_frequency_cm-1": 976}, "ground_state": {"method": "r²SCAN", "program": "dft", "energy_above_hull_meV_per_atom": 35, "magnetic_order": "none"}, "notes_on_the_results": {"notes": ["The static permittivity is too unsure to count as a result. It rests on a polar vibration so soft, at 30 cm⁻¹, that a small error in the forces would change it by more than a fifth. As calculated, the static permittivity would be 9.43 in the plane of a and b and 7.72 along c, with a mean of 8.86. The polar vibrations' mean frequency, weighted by what each adds and taken over inverse squares, is only roughly 50 cm⁻¹.", "The lowest optical vibration's kinetic energy is 64% O, 25% Ca and 10% Al, and the highest one's 95% O."], "on_the_method": {"known_error": "In our tests against measurements, in r²SCAN, electronic permittivities under 5, in transition metals' compounds, were typically 10% off (4 crystals)."}}, "run_times": {"this_property": ["r²SCAN DFPT Γ-point phonons, permittivity and Born charges with their ground state (27 atoms, 3×3×3 k-mesh, further k-points of its own for the field's response): 48 s on 16 vCPUs (AMD EPYC)."]}}